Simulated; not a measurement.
{"material": "amorphous Al₀.₇Y₀.₃O₁.₅ on SiGe", "family": "amorphous insulators on silicon, germanium and other cubic channels", "design": {"channel": "SiGe", "host": "Al", "guest": "Y", "share": 0.3, "nitrogen": 0}, "what": "one periodic stack of amorphous Al₀.₇Y₀.₃O₁.₅ and SiGe(001), with two interfaces", "formula": "Al38Y16Ge44O97Si44", "method": "A stack is periodic, with two abrupt interfaces on SiGe(001), and has no native oxide, interlayer, hydrogen or fixed charge. The insulator has just enough extra anions to take the electrons of the faces' cut bonds. The channel is an unstrained, ordered cell of eight atoms, and not a random alloy. The insulator was melted and quenched between the faces by the learned potential PET-MAD, with every mass set to 25 u, under restraints that keep the channel whole, its back bonds free of anions, the anions apart and the film unpolarised. Then r²SCAN relaxed it for up to about eight steps at one k-point, with the channel's inner planes held, and lined up the two sides by the potentials at their atoms. The insulator's edges are medians over 6 cells of the glass alone, which PET-MAD quenched and r²SCAN relaxed. They are from PBE0 with 1/ε∞ of exact exchange, in one snapshot of PET-MAD's zero-point and 300 K vibrations. The channel's edges are HSE06's at r²SCAN's lattice, with the valence edge raised as spin–orbit coupling raises r²SCAN's. The code is our DFT code, but for the channel's lattice and spin–orbit shift and the glass's ε∞, which are VASP's.", "check_against_measurements": {"summary": "This method failed its check, against internal photoemission from one group on 12 channels and photoemission from seven groups on silicon. Between channels, a change in the insulator's conduction edge over the channel's valence edge was 0.68 eV off (root mean square), where 0.5 was allowed and predicting no change gives 0.70. A change of insulator was 0.69 eV off for electrons, against 0.64, and 0.87 for holes, against 0.92. Without silica, both were about twice as far off as predicting no change. Against internal photoemission, the conduction edges of insulators other than silica lay 0.5 eV too low on silicon, on average, and 0.5 eV too high on germanium. Barriers for holes were 0.7 eV too high on average, and Al₂O₃'s and HfO₂'s on silicon 0.9 to 2.3 eV too high. Nine of the alloy channels weren't compared, SiGe among them. The channel's gap, which the barrier for electrons subtracts, is unchecked, as are the density, the permittivity and the bonds.", "properties": {}}, "caveats": ["The potential feels no long-range field, and it sets where the ions near the interface end up, and so the interface's dipole. Melting eight pairs again in r²SCAN moved their mean barriers by up to 0.7 eV, and the standard errors leave that out.", "A stack has a gap if r²SCAN gives it over 0.3 eV at its one k-point. The others are averaged in, and the mean is unsound if they are the majority.", "By our own rule, a cell is partly crystallised if its cations' strongest Bragg peak is over half a perfect crystal's. Glassy ones have 0.15 to 0.4 of it, and some lie between.", "The hybrid's gaps of these glasses can miss those of real films by about 2 eV either way. Silica's is 9.9 eV against a measured 8.9 (Afanas'ev and Stesmans, 2000)."], "this_stack": {"electron_barrier_ev": 1.996, "hole_barrier_ev": 3.703, "r2scan_gap_at_one_k_point_ev": 0.762}, "mean_of_all_stacks": {"electron_barrier_ev": 2.114, "hole_barrier_ev": 3.586, "percent_with_a_gap": 90.0}, "partly_crystallised": false, "strongest_bragg_peak_of_the_cations": 0.143, "mean_atom_of_the_channel_faces": {"bonds_to_insulator_anions": 2.0, "bonds_to_insulator_cations": 0.125, "bonds_along_the_face": 0.0, "share_with_under_four_bonds": 0.062}, "largest_force_left_ev_angstrom": 0.478, "quench_ps": 13.8, "structure_from_learned_potential": {"lattice_angstrom": [[11.106, 0.0, 0.0], [0.0, 11.106, 0.0], [0.0, 0.0, 32.233]], "sites_fractional": [["Si", 0.9883, 0.9801, 0.4322], ["Ge", 0.2718, 0.2612, 0.4231], ["Si", 0.9647, 0.4668, 0.4313], ["Ge", 0.2581, 0.7607, 0.4247], ["Si", 0.5695, 0.0424, 0.4415], ["Ge", 0.7624, 0.2587, 0.4175], ["Si", 0.4884, 0.4805, 0.4351], ["Ge", 0.7797, 0.7716, 0.4279], ["Si", 0.1164, 0.3763, 0.388], ["Ge", 0.4046, 0.1158, 0.3914], ["Si", 0.1185, 0.8775, 0.3863], ["Ge", 0.3883, 0.6216, 0.3891], ["Si", 0.6156, 0.3818, 0.3854], ["Ge", 0.894, 0.1179, 0.3846], ["Si", 0.6303, 0.888, 0.3911], ["Ge", 0.8842, 0.6203, 0.387], ["Si", 0.0079, 0.2503, 0.3432], ["Ge", 0.2545, 0.0047, 0.3468], ["Si", 0.0044, 0.7473, 0.3438], ["Ge", 0.2472, 0.503, 0.3459], ["Si", 0.5037, 0.2493, 0.3438], ["Ge", 0.7502, 0.0037, 0.3441], ["Si", 0.5087, 0.7568, 0.3469], ["Ge", 0.746, 0.5059, 0.3443], ["Si", 0.1223, 0.125, 0.3015], ["Ge", 0.3778, 0.375, 0.3015], ["Si", 0.1223, 0.625, 0.3015], ["Ge", 0.3778, 0.875, 0.3015], ["Si", 0.6223, 0.125, 0.3015], ["Ge", 0.8778, 0.375, 0.3015], ["Si", 0.6223, 0.625, 0.3015], ["Ge", 0.8778, 0.875, 0.3015], ["Si", 0.0027, 0.0, 0.2584], ["Ge", 0.2472, 0.25, 0.2584], ["Si", 0.0027, 0.5, 0.2584], ["Ge", 0.2472, 0.75, 0.2584], ["Si", 0.5027, 0.0, 0.2584], ["Ge", 0.7472, 0.25, 0.2584], ["Si", 0.5027, 0.5, 0.2584], ["Ge", 0.7472, 0.75, 0.2584], ["Si", 0.1223, 0.375, 0.2153], ["Ge", 0.3778, 0.125, 0.2153], ["Si", 0.1223, 0.875, 0.2153], ["Ge", 0.3778, 0.625, 0.2153], ["Si", 0.6223, 0.375, 0.2153], ["Ge", 0.8778, 0.125, 0.2153], ["Si", 0.6223, 0.875, 0.2153], ["Ge", 0.8778, 0.625, 0.2153], ["Si", 0.0027, 0.25, 0.1723], ["Ge", 0.2472, 0.0, 0.1723], ["Si", 0.0027, 0.75, 0.1723], ["Ge", 0.2472, 0.5, 0.1723], ["Si", 0.5027, 0.25, 0.1723], ["Ge", 0.7472, 0.0, 0.1723], ["Si", 0.5027, 0.75, 0.1723], ["Ge", 0.7472, 0.5, 0.1723], ["Si", 0.1223, 0.125, 0.1292], ["Ge", 0.3778, 0.375, 0.1292], ["Si", 0.1223, 0.625, 0.1292], ["Ge", 0.3778, 0.875, 0.1292], ["Si", 0.6223, 0.125, 0.1292], ["Ge", 0.8778, 0.375, 0.1292], ["Si", 0.6223, 0.625, 0.1292], ["Ge", 0.8778, 0.875, 0.1292], ["Si", 0.0026, 0.0036, 0.0855], ["Ge", 0.2493, 0.2473, 0.085], ["Si", 0.0008, 0.5101, 0.0854], ["Ge", 0.2479, 0.7486, 0.0876], ["Si", 0.5034, 0.0047, 0.0847], ["Ge", 0.7519, 0.2447, 0.0841], ["Si", 0.5121, 0.497, 0.0872], ["Ge", 0.7463, 0.7515, 0.0824], ["Si", 0.128, 0.3877, 0.0459], ["Ge", 0.3785, 0.1241, 0.039], ["Si", 0.1131, 0.8638, 0.0469], ["Ge", 0.4015, 0.6401, 0.0483], ["Si", 0.6278, 0.3735, 0.042], ["Ge", 0.8918, 0.1343, 0.0378], ["Si", 0.6248, 0.8886, 0.0394], ["Ge", 0.8931, 0.6422, 0.0369], ["Si", 0.0159, 0.2777, 0.9988], ["Ge", 0.2541, 0.9672, 0.0032], ["Si", 0.9515, 0.7637, 0.9749], ["Ge", 0.2753, 0.5102, 0.0088], ["Si", 0.4838, 0.2759, 0.9994], ["Ge", 0.7719, 0.9942, 0.9937], ["Si", 0.4857, 0.7799, 0.9987], ["Ge", 0.7872, 0.4774, 0.0009], ["O", 0.7897, 0.2293, 0.7638], ["O", 0.8627, 0.0163, 0.7367], ["Al", 0.0109, 0.5188, 0.7539], ["Al", 0.3066, 0.3501, 0.5014], ["Al", 0.5759, 0.4802, 0.7106], ["O", 0.7332, 0.7107, 0.4742], ["O", 0.2721, 0.4021, 0.6519], ["Al", 0.6286, 0.7588, 0.5736], ["O", 0.0225, 0.0145, 0.6489], ["Al", 0.4224, 0.3888, 0.6601], ["Y", 0.681, 0.6791, 0.9141], ["O", 0.2507, 0.6007, 0.7108], ["O", 0.7177, 0.6308, 0.5555], ["O", 0.2524, 0.2189, 0.4758], ["Al", 0.386, 0.4576, 0.9356], ["O", 0.1683, 0.8679, 0.802], ["O", 0.5877, 0.9151, 0.6955], ["O", 0.201, 0.9921, 0.9525], ["O", 0.1805, 0.3409, 0.8189], ["Al", 0.1433, 0.1201, 0.9264], ["O", 0.1565, 0.0062, 0.5735], ["Al", 0.8021, 0.3912, 0.7614], ["Al", 0.0241, 0.6788, 0.6283], ["Y", 0.4008, 0.9564, 0.6867], ["O", 0.5476, 0.724, 0.9582], ["O", 0.3596, 0.846, 0.9826], ["Al", 0.8804, 0.162, 0.8856], ["O", 0.7277, 0.019, 0.9424], ["Y", 0.1073, 0.1462, 0.5231], ["O", 0.0727, 0.7397, 0.6768], ["O", 0.6615, 0.1558, 0.4458], ["O", 0.105, 0.6342, 0.886], ["O", 0.7657, 0.276, 0.9065], ["Y", 0.2197, 0.5371, 0.8366], ["O", 0.2752, 0.1567, 0.8951], ["O", 0.1842, 0.6219, 0.5387], ["O", 0.0274, 0.5376, 0.4685], ["Y", 0.6701, 0.2092, 0.8176], ["O", 0.898, 0.0183, 0.5746], ["O", 0.1063, 0.2371, 0.9623], ["O", 0.3714, 0.3938, 0.4499], ["Al", 0.6121, 0.3121, 0.9158], ["O", 0.6279, 0.0217, 0.79], ["Al", 0.3061, 0.0455, 0.5829], ["O", 0.393, 0.0587, 0.6292], ["O", 0.2239, 0.8943, 0.7161], ["O", 0.5073, 0.5266, 0.6624], ["Al", 0.4691, 0.0203, 0.7891], ["O", 0.7739, 0.7421, 0.7005], ["O", 0.9537, 0.8012, 0.8428], ["Al", 0.4975, 0.4661, 0.8628], ["O", 0.4768, 0.2987, 0.6193], ["O", 0.3081, 0.891, 0.8813], ["Y", 0.3514, 0.2666, 0.8378], ["O", 0.8864, 0.8833, 0.4452], ["O", 0.0853, 0.6139, 0.7896], ["Y", 0.2384, 0.7573, 0.9268], ["Y", 0.8982, 0.4224, 0.9099], ["Al", 0.463, 0.2158, 0.7328], ["O", 0.0831, 0.1502, 0.7145], ["O", 0.5378, 0.1388, 0.5658], ["O", 0.6559, 0.9169, 0.5689], ["O", 0.3783, 0.3794, 0.9843], ["O", 0.8881, 0.722, 0.9306], ["Al", 0.0231, 0.9518, 0.5976], ["Y", 0.3284, 0.7552, 0.5397], ["O", 0.3613, 0.7701, 0.6642], ["O", 0.0583, 0.0467, 0.4676], ["Al", 0.9595, 0.6951, 0.8815], ["O", 0.7206, 0.4245, 0.8071], ["O", 0.3475, 0.0617, 0.8244], ["Al", 0.9341, 0.1609, 0.7435], ["O", 0.4307, 0.8626, 0.7927], ["Y", 0.1813, 0.0349, 0.7613], ["Al", 0.6776, 0.8175, 0.6673], ["Al", 0.6316, 0.6388, 0.5048], ["O", 0.8608, 0.3687, 0.4437], ["Al", 0.4534, 0.6641, 0.6391], ["Al", 0.7662, 0.0004, 0.6007], ["Y", 0.8735, 0.4115, 0.6641], ["O", 0.129, 0.5616, 0.6274], ["O", 0.0377, 0.4714, 0.7024], ["O", 0.9676, 0.3757, 0.7751], ["Al", 0.7462, 0.6642, 0.745], ["O", 0.292, 0.5722, 0.9553], ["O", 0.8969, 0.8914, 0.9881], ["Al", 0.6693, 0.988, 0.8932], ["O", 0.882, 0.6035, 0.6297], ["Al", 0.015, 0.1661, 0.6636], ["Al", 0.3706, 0.0351, 0.8809], ["Al", 0.1738, 0.5057, 0.6769], ["Y", 0.716, 0.0846, 0.6972], ["O", 0.6959, 0.8422, 0.8742], ["Al", 0.0344, 0.2825, 0.8139], ["O", 0.4151, 0.3892, 0.5378], ["O", 0.4594, 0.3657, 0.7138], ["O", 0.0041, 0.092, 0.9047], ["O", 0.384, 0.6284, 0.5926], ["O", 0.8007, 0.3968, 0.5997], ["Y", 0.7954, 0.9003, 0.8095], ["O", 0.6858, 0.112, 0.6288], ["O", 0.4199, 0.4808, 0.8142], ["O", 0.5921, 0.608, 0.7406], ["O", 0.7583, 0.5139, 0.9477], ["O", 0.7171, 0.7083, 0.7974], ["O", 0.024, 0.7969, 0.595], ["O", 0.3761, 0.0794, 0.7431], ["O", 0.5376, 0.9962, 0.4868], ["Y", 0.2556, 0.4848, 0.5839], ["O", 0.5944, 0.741, 0.6273], ["O", 0.5392, 0.4638, 0.9206], ["O", 0.2917, 0.7922, 0.4743], ["Al", 0.2244, 0.7477, 0.6943], ["O", 0.9164, 0.3752, 0.9789], ["O", 0.4955, 0.2235, 0.7858], ["Y", 0.9409, 0.8729, 0.6963], ["O", 0.718, 0.4108, 0.7109], ["O", 0.7893, 0.9137, 0.6475], ["O", 0.5308, 0.1567, 0.6879], ["O", 0.601, 0.5906, 0.8551], ["O", 0.5288, 0.7331, 0.5314], ["O", 0.8789, 0.2155, 0.6897], ["O", 0.9356, 0.8102, 0.7624], ["O", 0.8501, 0.5788, 0.867], ["O", 0.2979, 0.1912, 0.5602], ["Al", 0.4395, 0.261, 0.5666], ["O", 0.3932, 0.9383, 0.5556], ["Y", 0.4948, 0.6683, 0.7983], ["Al", 0.8305, 0.5466, 0.582], ["O", 0.023, 0.139, 0.7914], ["Al", 0.9347, 0.3324, 0.5774], ["O", 0.0075, 0.2875, 0.6256], ["O", 0.854, 0.5527, 0.7537], ["O", 0.547, 0.3097, 0.8645], ["O", 0.9599, 0.2462, 0.5356], ["O", 0.331, 0.6931, 0.8383], ["Al", 0.076, 0.5222, 0.5192], ["Al", 0.5324, 0.1478, 0.6289], ["O", 0.7761, 0.0715, 0.8577], ["O", 0.9479, 0.2923, 0.8597], ["O", 0.5471, 0.2355, 0.9568], ["O", 0.5556, 0.5322, 0.4748], ["Al", 0.3054, 0.8467, 0.8281], ["O", 0.9602, 0.4915, 0.5552], ["O", 0.1733, 0.3957, 0.5244], ["Al", 0.5361, 0.9958, 0.5411], ["Al", 0.7414, 0.5697, 0.8269], ["Al", 0.0437, 0.7698, 0.7981], ["O", 0.0927, 0.756, 0.9677], ["O", 0.3391, 0.4323, 0.885], ["O", 0.5261, 0.0482, 0.8844]]}, "structure_after_r2scan": {"lattice_angstrom": [[11.106, 0.0, 0.0], [0.0, 11.106, 0.0], [0.0, 0.0, 32.233]], "sites_fractional": [["Si", 0.9815, 0.9714, 0.4323], ["Ge", 0.2652, 0.255, 0.4226], ["Si", 0.9559, 0.4591, 0.4308], ["Ge", 0.252, 0.7525, 0.4238], ["Si", 0.5603, 0.0347, 0.4419], ["Ge", 0.7526, 0.2502, 0.419], ["Si", 0.4792, 0.4742, 0.4344], ["Ge", 0.772, 0.7653, 0.4295], ["Si", 0.1112, 0.3702, 0.3884], ["Ge", 0.4003, 0.113, 0.3919], ["Si", 0.1136, 0.8726, 0.3864], ["Ge", 0.3865, 0.619, 0.3884], ["Si", 0.61, 0.3742, 0.3861], ["Ge", 0.8873, 0.1142, 0.3859], ["Si", 0.628, 0.8829, 0.3922], ["Ge", 0.8768, 0.6166, 0.3878], ["Si", 0.0023, 0.2457, 0.3432], ["Ge", 0.2507, 0.0002, 0.3467], ["Si", 0.9998, 0.7428, 0.3438], ["Ge", 0.2436, 0.4987, 0.3459], ["Si", 0.4995, 0.2452, 0.3434], ["Ge", 0.7465, 0.9994, 0.3442], ["Si", 0.5069, 0.7553, 0.3465], ["Ge", 0.741, 0.5005, 0.3445], ["Si", 0.1223, 0.125, 0.3015], ["Ge", 0.3778, 0.375, 0.3015], ["Si", 0.1223, 0.625, 0.3015], ["Ge", 0.3778, 0.875, 0.3015], ["Si", 0.6223, 0.125, 0.3015], ["Ge", 0.8778, 0.375, 0.3015], ["Si", 0.6223, 0.625, 0.3015], ["Ge", 0.8778, 0.875, 0.3015], ["Si", 0.0027, 0.0, 0.2584], ["Ge", 0.2472, 0.25, 0.2584], ["Si", 0.0027, 0.5, 0.2584], ["Ge", 0.2472, 0.75, 0.2584], ["Si", 0.5027, 0.0, 0.2584], ["Ge", 0.7472, 0.25, 0.2584], ["Si", 0.5027, 0.5, 0.2584], ["Ge", 0.7472, 0.75, 0.2584], ["Si", 0.1223, 0.375, 0.2153], ["Ge", 0.3778, 0.125, 0.2153], ["Si", 0.1223, 0.875, 0.2153], ["Ge", 0.3778, 0.625, 0.2153], ["Si", 0.6223, 0.375, 0.2153], ["Ge", 0.8778, 0.125, 0.2153], ["Si", 0.6223, 0.875, 0.2153], ["Ge", 0.8778, 0.625, 0.2153], ["Si", 0.0027, 0.25, 0.1723], ["Ge", 0.2472, 0.0, 0.1723], ["Si", 0.0027, 0.75, 0.1723], ["Ge", 0.2472, 0.5, 0.1723], ["Si", 0.5027, 0.25, 0.1723], ["Ge", 0.7472, 0.0, 0.1723], ["Si", 0.5027, 0.75, 0.1723], ["Ge", 0.7472, 0.5, 0.1723], ["Si", 0.1223, 0.125, 0.1292], ["Ge", 0.3778, 0.375, 0.1292], ["Si", 0.1223, 0.625, 0.1292], ["Ge", 0.3778, 0.875, 0.1292], ["Si", 0.6223, 0.125, 0.1292], ["Ge", 0.8778, 0.375, 0.1292], ["Si", 0.6223, 0.625, 0.1292], ["Ge", 0.8778, 0.875, 0.1292], ["Si", 0.0037, 0.9991, 0.0854], ["Ge", 0.2484, 0.2463, 0.0865], ["Si", 0.9973, 0.5107, 0.0855], ["Ge", 0.2444, 0.7525, 0.0889], ["Si", 0.5018, 0.0029, 0.0856], ["Ge", 0.7513, 0.2426, 0.0845], ["Si", 0.5102, 0.4963, 0.0878], ["Ge", 0.7465, 0.7493, 0.0821], ["Si", 0.1166, 0.3772, 0.0477], ["Ge", 0.3684, 0.1144, 0.041], ["Si", 0.0947, 0.8441, 0.0467], ["Ge", 0.3901, 0.6335, 0.0501], ["Si", 0.6182, 0.3649, 0.0431], ["Ge", 0.8846, 0.1235, 0.0373], ["Si", 0.6162, 0.8804, 0.0398], ["Ge", 0.8883, 0.6372, 0.0348], ["Si", 0.0014, 0.2734, 0.9993], ["Ge", 0.2329, 0.961, 0.0079], ["Si", 0.9339, 0.7529, 0.9713], ["Ge", 0.2645, 0.4967, 0.0134], ["Si", 0.4713, 0.265, 0.0027], ["Ge", 0.761, 0.9825, 0.9933], ["Si", 0.4686, 0.7717, 0.0008], ["Ge", 0.7707, 0.4695, 0.0021], ["O", 0.7549, 0.2025, 0.7664], ["O", 0.8261, 0.9905, 0.7391], ["Al", 0.9797, 0.4912, 0.7553], ["Al", 0.2911, 0.3449, 0.5001], ["Al", 0.5432, 0.4512, 0.7119], ["O", 0.7183, 0.707, 0.4758], ["O", 0.2405, 0.3776, 0.6529], ["Al", 0.603, 0.7368, 0.5757], ["O", 0.9922, 0.9908, 0.6504], ["Al", 0.3903, 0.3634, 0.6613], ["Y", 0.6478, 0.6539, 0.9148], ["O", 0.2206, 0.5756, 0.7127], ["O", 0.6981, 0.6143, 0.5567], ["O", 0.2461, 0.2104, 0.4752], ["Al", 0.3576, 0.4366, 0.9388], ["O", 0.1386, 0.8402, 0.8075], ["O", 0.5542, 0.8876, 0.6986], ["O", 0.1802, 0.9974, 0.9587], ["O", 0.146, 0.3159, 0.8213], ["Al", 0.1188, 0.1141, 0.9285], ["O", 0.1263, 0.9901, 0.574], ["Al", 0.7694, 0.3644, 0.7629], ["Al", 0.9971, 0.6584, 0.6301], ["Y", 0.3691, 0.9332, 0.6886], ["O", 0.514, 0.7123, 0.9582], ["O", 0.3433, 0.8428, 0.9862], ["Al", 0.8496, 0.1435, 0.8881], ["O", 0.7083, 0.0064, 0.943], ["Y", 0.0959, 0.1375, 0.523], ["O", 0.0427, 0.7175, 0.6792], ["O", 0.6546, 0.1462, 0.4482], ["O", 0.0243, 0.5421, 0.8899], ["O", 0.7377, 0.2571, 0.9079], ["Y", 0.1715, 0.5065, 0.8446], ["O", 0.2491, 0.1444, 0.896], ["O", 0.1604, 0.6014, 0.5413], ["O", 0.011, 0.528, 0.4698], ["Y", 0.6335, 0.185, 0.8201], ["O", 0.8634, 0.9975, 0.5777], ["O", 0.087, 0.2428, 0.9604], ["O", 0.3585, 0.392, 0.4497], ["Al", 0.5883, 0.3015, 0.917], ["O", 0.5914, 0.994, 0.7924], ["Al", 0.2775, 0.0234, 0.5833], ["O", 0.3631, 0.0302, 0.6298], ["O", 0.1968, 0.8661, 0.7199], ["O", 0.475, 0.5016, 0.664], ["Al", 0.4343, 0.9826, 0.7928], ["O", 0.7422, 0.7186, 0.7034], ["O", 0.9274, 0.7634, 0.8457], ["Al", 0.458, 0.4488, 0.8653], ["O", 0.447, 0.2739, 0.621], ["O", 0.2859, 0.8844, 0.887], ["Y", 0.3203, 0.2488, 0.8378], ["O", 0.8796, 0.8759, 0.4465], ["O", 0.0548, 0.5849, 0.792], ["Y", 0.2417, 0.7429, 0.9306], ["Y", 0.8807, 0.4056, 0.9102], ["Al", 0.4295, 0.1891, 0.7354], ["O", 0.05, 0.1183, 0.7173], ["O", 0.5105, 0.1163, 0.5674], ["O", 0.6241, 0.8958, 0.5718], ["O", 0.3634, 0.3676, 0.9893], ["O", 0.8494, 0.7049, 0.9324], ["Al", 0.9927, 0.9336, 0.5981], ["Y", 0.3057, 0.7325, 0.5404], ["O", 0.3325, 0.7453, 0.6663], ["O", 0.0526, 0.0352, 0.4683], ["Al", 0.9173, 0.6595, 0.8845], ["O", 0.6855, 0.402, 0.8077], ["O", 0.3234, 0.0437, 0.8274], ["Al", 0.9004, 0.1336, 0.746], ["O", 0.3916, 0.8263, 0.8016], ["Y", 0.1482, 0.0048, 0.7648], ["Al", 0.6462, 0.7932, 0.6699], ["Al", 0.6179, 0.6286, 0.5052], ["O", 0.8521, 0.3615, 0.444], ["Al", 0.4248, 0.6402, 0.6408], ["Al", 0.7333, 0.9786, 0.6038], ["Y", 0.8431, 0.3867, 0.6653], ["O", 0.1043, 0.5432, 0.6293], ["O", 0.0082, 0.4454, 0.7037], ["O", 0.9348, 0.3469, 0.7753], ["Al", 0.7126, 0.6348, 0.7462], ["O", 0.2673, 0.5533, 0.9596], ["O", 0.8868, 0.8823, 0.9859], ["Al", 0.6455, 0.9695, 0.8946], ["O", 0.8569, 0.5797, 0.6312], ["Al", 0.9835, 0.1408, 0.6662], ["Al", 0.349, 0.0259, 0.8835], ["Al", 0.1438, 0.4816, 0.6783], ["Y", 0.6808, 0.0606, 0.7006], ["O", 0.6662, 0.8221, 0.8761], ["Al", 0.001, 0.2563, 0.815], ["O", 0.3931, 0.3709, 0.5395], ["O", 0.4264, 0.3379, 0.7145], ["O", 0.9763, 0.0828, 0.9095], ["O", 0.3582, 0.6062, 0.5939], ["O", 0.7755, 0.3751, 0.6002], ["Y", 0.7655, 0.8754, 0.8108], ["O", 0.6526, 0.0887, 0.6324], ["O", 0.3726, 0.4688, 0.8179], ["O", 0.5578, 0.5786, 0.7426], ["O", 0.7299, 0.492, 0.9494], ["O", 0.6835, 0.6836, 0.7978], ["O", 0.9956, 0.7783, 0.5975], ["O", 0.3478, 0.0484, 0.7475], ["O", 0.522, 0.9862, 0.4868], ["Y", 0.2286, 0.4636, 0.5854], ["O", 0.5663, 0.7159, 0.6293], ["O", 0.5084, 0.4523, 0.9217], ["O", 0.2731, 0.7645, 0.4753], ["Al", 0.1948, 0.7224, 0.6961], ["O", 0.8978, 0.3678, 0.9815], ["O", 0.4638, 0.2143, 0.787], ["Y", 0.9099, 0.8509, 0.698], ["O", 0.6858, 0.3837, 0.7123], ["O", 0.7561, 0.8909, 0.6504], ["O", 0.4916, 0.1272, 0.6898], ["O", 0.5577, 0.5727, 0.8543], ["O", 0.5079, 0.7141, 0.5324], ["O", 0.848, 0.1904, 0.6925], ["O", 0.9128, 0.793, 0.7651], ["O", 0.7948, 0.5587, 0.8706], ["O", 0.273, 0.1717, 0.5628], ["Al", 0.4149, 0.2407, 0.5673], ["O", 0.3649, 0.9196, 0.5542], ["Y", 0.4578, 0.6387, 0.7975], ["Al", 0.8078, 0.5249, 0.583], ["O", 0.99, 0.1113, 0.7939], ["Al", 0.9093, 0.3081, 0.5791], ["O", 0.9764, 0.2634, 0.6285], ["O", 0.8233, 0.5262, 0.7543], ["O", 0.5163, 0.2957, 0.8663], ["O", 0.9414, 0.2241, 0.5376], ["O", 0.2692, 0.6727, 0.8603], ["Al", 0.0531, 0.5032, 0.5204], ["Al", 0.4996, 0.1224, 0.6303], ["O", 0.7505, 0.0491, 0.8588], ["O", 0.9146, 0.2704, 0.8601], ["O", 0.525, 0.226, 0.9587], ["O", 0.5473, 0.5192, 0.4751], ["Al", 0.2674, 0.8182, 0.8376], ["O", 0.9384, 0.4689, 0.5567], ["O", 0.1531, 0.3772, 0.5237], ["Al", 0.5103, 0.9756, 0.5411], ["Al", 0.6995, 0.5459, 0.8282], ["Al", 0.0152, 0.7409, 0.8007], ["O", 0.0675, 0.7455, 0.9526], ["O", 0.3056, 0.4071, 0.8892], ["O", 0.5047, 0.0357, 0.8861]]}, "definitions": "The barrier for holes is the channel's valence edge less the insulator's, and that for electrons is the insulator's conduction edge less the channel's. By our own rule, the glass's valence edge passes over one filled level for every 20 anions, which in oxides usually puts it 0.2 to 0.7 eV under the highest, and with nitrogen can put it further. Its conduction edge passes over up to as many empty levels that are spread over fewer than ten atoms.", "run_times": ["r²SCAN and HSE06 on the channel's crystal in our DFT code (8 atoms): 40 s on 16 vCPUs (AMD EPYC).", "melt, quench and vibrations of the glass with PET-MAD, 6 runs (115 atoms): 1,015 to 2,264 s each on 4 vCPUs (AMD EPYC, Intel Xeon).", "r²SCAN relaxation of the glass in our DFT code, 6 runs (115 atoms): 102 to 998 s each on 16 vCPUs (AMD EPYC, Intel Xeon).", "levels of the glass in our DFT code, once with HSE06 and twice with dielectric-dependent PBE0, 6 runs (115 atoms): 194 to 282 s each on 16 vCPUs (AMD EPYC, Intel Xeon).", "melt and quench of the insulator on the channel with PET-MAD, 10 runs (239 atoms): 1,036 to 1,343 s each on 16 vCPUs (AMD EPYC).", "r²SCAN relaxation of the stack in our DFT code, 10 runs (239 atoms): 140 to 410 s each on 16 vCPUs (AMD EPYC, Intel Xeon)."]}